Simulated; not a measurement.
{"formula": "Pa2Np2S7", "space_group": "Cm", "property": "magnetic ordering temperature, exchange couplings and magnons", "method": {"name": "r²SCAN fit to collinear orders' energies, with a classical Monte Carlo", "program": "The DFT code and UppASD 6.0.2", "known_error": "Our tests had too few crystals with such spins to give its error."}, "notes": ["The Curie–Weiss temperature is much rougher than an ordering temperature, and can have the wrong sign where couplings compete.", "An element's sites are numbered as they come in the structure.", "The remaining notes are on the crystal's structure and ground state.", "Few compounds of Pa have been made, so a missing competing phase is likelier than usual.", "A partly filled 5f shell has several states in r²SCAN, and a calculation can end in one that is up to 0.1 eV per atom above the lowest, with another gap and another ranking of the magnetic orders. An order of the 5f electrons can distort a crystal far more here than it really does: in our tests it strained a cubic one by 3.5%.", "The ground state's moments on protactinium and neptunium are the spins alone, without the orbital moments that spin–orbit coupling brings. The real moments on protactinium and neptunium, and their order, may be quite different, or they may vanish.", "r²SCAN puts the filled 5f levels of protactinium and neptunium too high and the empty ones too low, so the real gap may be much wider than r²SCAN's.", "The ground state's two gaps alone don't show whether spin–orbit coupling has inverted the bands.", "With spin–orbit coupling a gap in r²SCAN is usually too narrow, unless the bands are inverted, so it needn't be nearer the real one than the gap without.", "r²SCAN can choose the wrong magnetic order, or give one to a crystal that really has none."], "caution": "Some of these results are doubtful; see the notes after them.", "structure": {"cell": {"a": 16.41, "b": 3.904, "c": 8.734, "beta": 119.66}, "sites": [["Pa", "2a", 0, 0, 0], ["Pa", "2a", 0.4818, 0, 0.4657], ["Np", "2a", 0.2358, 0, 0.4685], ["Np", "2a", 0.7298, 0, 0.9212], ["S", "2a", 0.1217, 0, 0.6305], ["S", "2a", 0.209, 0, 0.1268], ["S", "2a", 0.3472, 0, 0.8589], ["S", "2a", 0.5397, 0, 0.8274], ["S", "2a", 0.5896, 0, 0.2773], ["S", "2a", 0.8716, 0, 0.5311], ["S", "2a", 0.9136, 0, 0.2093]], "relaxed_in": "r²SCAN", "starting_structure": "a calculated one from the Alexandria database"}, "values": {"neel_temperature_K": null}, "ground_state": {"method": "r²SCAN", "program": "dft", "energy_above_hull_meV_per_atom": 22, "magnetic_order": "antiferromagnetic"}, "notes_on_the_results": {"notes": ["The fit is too poor for any of the figures below to be given as a value. Such a misfit comes from couplings of more than two spins, from orbitals that are filled differently in different orders, or from longer couplings than could be fitted.", "The couplings are from the energies of collinear orders, with the relaxed crystal held. 59 runs were made, in cells of up to 44 atoms, of which 3 are left out, for moments that changed their sizes or directions. The k-meshes have 24 to 42 points.", "They are fitted to E = −Σ J e·e over pairs of unit vectors, so a positive J favours parallel spins. There are 9 couplings, out to 4.5 Å, which take in those of longer bonds. Of the couplings, 7 are too small to tell from none, and taken as none. The model lacks a coupling between spins two steps apart along a row of neighbours, at 7.8 Å, which no order in a merely doubled cell can show. The fit misses the energies by 14 meV per spin, where those energies span 74 meV per spin. The spins are Pa1 0.9, Pa2 0.9, Np1 4.1 and Np2 4.0 μB, by the orders' net moments. Spin–orbit coupling is left out, and the functional describes the f moments of Np and Pa badly, so what follows may be far from the truth.", "The chief couplings in meV, each with the first atom's number of such neighbours: Pa1–Pa1 +57.8 (2 at 3.90 Å); Np1–Np2 +26.4 (2 at 4.45 Å).", "All of one atom's couplings add up to: Pa1 +116, Pa2 0.00, Np1 +52.9, Np2 +52.9 meV.", "In the model this order is stable against every small turn, so no spiral, canting or other order lies lower.", "In a classical Monte Carlo (UppASD) it is disordered even at a twenty-fifth of the 447 K of mean field, so no ordering temperature or magnons are given. Its couplings of over a twentieth of the strongest join the spins only into chains. The Curie–Weiss temperature is +205 K for these classical spins.", "With the same couplings, quantum spins that all had one S would have mean-field and Curie–Weiss temperatures (S + 1)/S times as large as these classical ones. But the model's moments differ in size, and if the real spins do too, no such factor holds.", "The remaining notes are on the crystal's structure and ground state.", "The crystal's relaxation began in space group Imm2 with 11 atoms in the primitive cell, and didn't keep that symmetry."]}, "run_times": {"this_property": ["r²SCAN single point, 57 runs (spin-polarised): from 1.8 min (22 atoms, 42 k-points) to 1.9 h (44 atoms, 24 k-points) on 16 vCPUs, summing to 18 h.", "r²SCAN single point, 2 runs (44 atoms, 24 k-points, spin-polarised): 23 to 68 min each on 32 vCPUs.", "r²SCAN single point, with its SCF unconverged, 4 runs (44 atoms, 24 k-points, spin-polarised): 24 min to 3.3 h each on 16 vCPUs (Intel Xeon), summing to 6.5 h.", "UppASD, classical Heisenberg Monte Carlo temperature scan with the model's ground state and spin waves (8 spins and 6 couplings per cell, supercells of some thousands of spins): 9 s on 16 vCPUs (AMD EPYC).", "Together these used 444 vCPU-hours."]}}